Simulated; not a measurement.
{"step": "Ir(EtCp)(cod)* → Ir(EtCp)* + cod*", "covered_by": "H*, 10 in the cell, or 5.5 a nm²", "abbreviations": {"EtCp": "ethylcyclopentadienyl, C7H9", "cod": "1,5-cyclooctadiene, C8H12"}, "face": "Ir(211)", "about": "Part of a network of reactions for the thermal atomic layer deposition of Ir on itself. The slab was cut from the crystal at rev-vdW-DF2's lattice (a = 3.859 Å), and is 8.5 Å thick, with its lowest 50% of atoms held. It has (111) terraces three atoms wide, between (100) steps. In rev-vdW-DF2's tests of this slab with Cl, CO and an adatom, a finer k-mesh than the energies' moved an energy of adsorption by up to 0.008 eV (0.4%), a wider cell (where the site was the same) by 0.009 eV (0.5%), and more held layers by 0.02 eV (1.2%), where the percentages are of those energies' mean size.", "method": "Plane-wave PAW DFT in our DFT code. rev-vdW-DF2 made the structures and vibrations, from starts that learned potentials proposed, and r²SCAN+rVV10, optB88-vdW and RPBE are single points on those structures. optB88-vdW is close kin to rev-vdW-DF2, so their agreement shows little. RPBE has no dispersion, so it binds large fragments too weakly, to the slab and to each other. A star marks what is adsorbed. Energies are electronic, with no zero-point energy unless they say so. PET-MAD ran with D3 dispersion. The slab is Ir120, with its lowest 60 atoms held, in a cell of 1.82 nm² by 30 Å, with a dipole correction. Its k-mesh is 2×2 shifted for structures and 2×2 shifted for energies, which are extrapolated from a Gaussian smearing of 0.2 eV. Each energy had a search for lower electronic states. rev-vdW-DF2's also tested for a magnet, and the other methods have spin only where it found one. In a bond or a structure the slab's atoms are marked (s) and the layer's (l), and z is from the slab's highest atom under the layer alone. Atoms count as bonded within 1.22 times the sum of their covalent radii plus 0.1 Å, and hollows of different stacking aren't told apart. Wavenumbers are with the slab held still, so by the reduced mass the stretch of a bond to one of its atoms is too low, by up to about half where that atom is much the lighter. The layer is held still too, so the stretch of a heavy atom's bond to one of its light atoms can be several times too low. The layer's copies are spectators, and whatever the equation names is added to them. Every structure has that same count, which stay whole on the slab but are arranged anew, and its energy is taken against the layer alone, as its own search arranged it, which needn't be the lowest way. What is added can squeeze the spectators into the rest of a small cell, which can cost more than on a wide face at this coverage. Only a metal atom that is added, bare or in a complex, may bond to spectators, and not if one of its ligands is their like. Any other bond to one counts as another species, and so as another step. Whether such a layer would form, or last at a process's temperature, isn't tested here. Each reactant and product is at its lowest found, in a cell of its own with the whole layer. But Ir(EtCp)(cod)* was sought by landing the free molecule, so a lower form may lie behind a barrier. A path may pass through such a form, and the values still count from the given one.", "the_layer_alone_in_rev-vdW-DF2": {"copies_by_their_bonds": {"H to 2 Ir": 10}}, "search": "The learned potential PET-MAD began 64 scans, tried tops in 64 further arrangements of the spectators, and refined the lowest. A further search put DFT's top on the clean face among the spectators. Another search began from a low pose of Ir(EtCp)(cod)* that DFT had relaxed. DFT tried only the lowest few paths, and a lower one may exist. Moves between sites, of the spectators too, are taken to be faster than the step.", "known_errors": ["Against 15 barriers of small molecules on Ru, Rh, Ir and NiAl, derived from measurements (three are those of functionals that match molecular beams, one of them RPBE), the mean absolute error was 0.41 eV (46% of the mean size) in rev-vdW-DF2, 0.50 (55%) in r²SCAN+rVV10, 0.35 (39%) in optB88-vdW and 0.16 (18%) in RPBE. On average rev-vdW-DF2 put the 7 from the gas 0.56 eV (77%) too low, the 5 splittings on the surface 0.29 eV (31%) too low and the 3 recombinations 0.28 eV (22%) too high. In rev-vdW-DF2, 29 differences between them of over 0.2 eV (0.87 on average) were 58% off, and 86% had the right sign. So rev-vdW-DF2 missed our pass mark (0.2 eV and 25%, with differences under 50% off and 85% right in sign). RPBE met it. Trends between faces are barely tested. No measured case had a halogen, a precursor or a large ligand, or was on Mo or a silicide.", "In all 26 whole reactions that were checked against tabulated enthalpies (of metal halides, carbonyls and RuO₄), all four methods put the way from the gaseous precursor to the film too far uphill, by a mean 1.6 to 1.9 eV a molecule (47% to 57% of the mean size). Their spread doesn't show this error, and how it's shared among the steps is unknown.", "That check is of clean faces. Among spectators only two values were checked, water's binding among O on Ru and CO's barrier to burning among O on Rh (with 0.44 of a layer, against the measured 0.5), and the mean absolute error was 0.18 eV (20% of the mean size) in rev-vdW-DF2, 0.33 (37%) in r²SCAN+rVV10, 0.18 (21%) in optB88-vdW and 0.27 (30%) in RPBE. These are too few for a pass.", "A lower arrangement may exist. A fragment that is no step's reactant has seldom had such a start.", "Of 161 random states and tops on covered faces, a search twice as long from another seed found one lower by over 0.1 eV for 29 (18%), by 1.12 eV at most, and only a higher one for 25. It found one for 1 of the 2 that had none.", "In 14 random cases with no spin in the narrower cells, VASP's r²SCAN+rVV10 gave the saddles' heights over their two ends within 0.008 eV of this program's on average (1.0% of their mean size), and 0.04 eV at worst."], "outcome": "On the lowest proposed path DFT couldn't converge this step's saddle, so the barrier is only an estimate, which may be too high or too low. The top is no stationary point: DFT relaxed it with its reacting coordinates held where PET-MAD's path was highest, and with springs on any other bond within the adsorbate that was about to part. Its distances from the slab were held too, as a first relaxation slid away from that point or was otherwise unsound. ", "top_above_the_free_molecule_eV": {"clean": {"rev-vdW-DF2": -3.59, "r²SCAN+rVV10": -4.28, "optB88-vdW": -3.56, "RPBE": -0.29}}, "in_rev-vdW-DF2": {"apart": {"Ir(EtCp)(cod)*": "Ir to 5 Ir; C to 1 Ir (×5)"}, "at_the_top": {"bonds_to_the_slab_Å": {"Ir1–Ir(s)": [2.51, 2.58, 2.6, 2.6, 2.66], "C9–Ir(s)": [2.09], "C10–Ir(s)": [2.19], "C12–Ir(s)": [2.15], "C16–Ir(s)": [2.2], "C28–Ir(s)": [2.18], "C30–Ir(s)": [2.15]}, "own_bonds_Å": {"C2–C6": 1.52, "C6–C9": 1.53, "C9–C10": 1.51, "C10–C12": 1.51, "Ir1–C14": 2.08, "C12–C14": 1.52, "C9–C16": 1.52, "C14–C16": 1.51, "C18–C20": 1.34, "C20–C22": 1.51, "C22–C25": 1.54, "C25–C28": 1.54, "C28–C30": 1.5, "C30–C32": 1.52, "C18–C35": 1.49, "C32–C35": 1.53}, "bader_charge_e": -0.27, "bader_charges_e": {"Ir1": 0.13, "C2": 0.01, "C6": 0.06, "C9": -0.09, "C10": -0.08, "C12": -0.09, "C14": -0.12, "C16": -0.12, "C18": -0.04, "C20": -0.05, "C22": 0.06, "C25": 0.05, "C28": -0.11, "C30": -0.09, "C32": 0.05, "C35": 0.03}, "work_function_eV": {"the_layer_alone": 5.71, "with_it": 4.62}, "wavenumbers_cm-1": "48i 38 46 87 100 109 117 124 134 144 163 168 170 194 219 252 261 277 306 316 352 358 382 393 425 470 494 535 568 600 617 666 678 689 721 727 780 784 787 792 812 847 867 878 883 899 929 931 955 959 972 972 981 994 1018 1026 1033 1046 1050 1069 1111 1118 1130 1167 1170 1179 1187 1208 1225 1241 1248 1252 1258 1266 1292 1305 1312 1329 1341 1342 1353 1391 1392 1400 1410 1416 1424 1430 1467 1646 2779 2844 2852 2876 2882 2895 2900 2928 2934 2941 2942 2944 2955 2962 2966 2989 2995 3005 3013 3025 3040", "to_the_nearest_spectators_Å": ["H33–H(l) 2.10", "H13–H(l) 2.81", "C16–H(l) 3.32"]}}, "notes": ["In RPBE the reactant lies above the free molecule at this structure, so barriers and rates from that state mean little there."], "doubts": ["The barrier to getting through the layer from the gas has no estimate here, and may be what limits this step.", "Some of these results are doubtful; see the notes after them."], "notes_on_the_results": {"doubts": ["Ir(EtCp)(cod)* has a ring that lies on the surface, and holds its Ir by only one carbon, so it's well on the way to splitting.", "Ir(EtCp)(cod)* on the clean face has a ring that lies on the slab, and holds its Ir by only one carbon, so it's well on the way to splitting.", "Another path has a saddle in rev-vdW-DF2, at +0.56 eV from this top."]}, "run_times": ["a search for a fragment's layers with the learned potential PET-MAD (163 atoms): 3,599 s on 16 vCPUs (AMD EPYC).", "anneals by molecular dynamics, and relaxations with a learned potential, and not DFT (130 atoms): 64 s on one shared H100.", "relaxations with a learned potential, and not DFT (130 atoms): 1 s on one shared H100.", "rev-vdW-DF2 relaxation of a slab in our DFT code, 4 runs (130 atoms): 131 to 173 s each on 16 vCPUs (AMD EPYC).", "rev-vdW-DF2 single point on a slab in our DFT code, with a search for lower electronic states, 4 runs (130 to 167 atoms): 92 to 567 s each on 16 vCPUs (AMD EPYC).", "a search for a fragment's poses with the learned potential PET-MAD (157 atoms): 911 s on 16 vCPUs (AMD EPYC).", "a search for a step's saddles with the learned potential PET-MAD, 5 runs (157 to 167 atoms): 2,159 to 11,631 s each on 16 vCPUs (AMD EPYC, Intel Xeon).", "a search for a fragment's poses among spectators with the learned potential PET-MAD (167 atoms): 764 s on 16 vCPUs (AMD EPYC).", "rev-vdW-DF2 search for a saddle and its ends in our DFT code, with the learned potential PET-MAD choosing the steps, 3 runs (167 atoms): 1,760 to 22,360 s each on 16 vCPUs (AMD EPYC, Intel Xeon).", "r²SCAN+rVV10 single point on a slab in our DFT code, with a search for lower electronic states, 2 runs (130 to 167 atoms): 261 to 1,161 s each on 16 vCPUs (AMD EPYC, Intel Xeon).", "optB88-vdW single point on a slab in our DFT code, with a search for lower electronic states, 2 runs (130 to 167 atoms): 131 to 151 s each on 16 vCPUs (AMD EPYC).", "RPBE single point on a slab in our DFT code, with a search for lower electronic states, 2 runs (130 to 167 atoms): 80 to 358 s each on 16 vCPUs (AMD EPYC, Intel Xeon).", "rev-vdW-DF2 relaxation of a held top in our DFT code, with the learned potential PET-MAD choosing the steps (167 atoms): 889 s on 16 vCPUs (Intel Xeon).", "rev-vdW-DF2 force constants of an adsorbate by finite differences in our DFT code, 7 runs (167 atoms): 1,434 to 5,126 s each on 16 vCPUs (AMD EPYC, Intel Xeon)."]}